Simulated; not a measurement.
{"formula": "KZnSb", "space_group": "P6_3/mmc", "property": "relaxed structure and formation energy", "method": {"name": "r²SCAN+rVV10", "program": "dft", "known_error": "On compounds with a large volume per atom in our tests, it missed measured formation enthalpies by 0.06 eV per atom and volumes by 1.7% on average."}, "notes": ["A learned potential took the relaxation's first steps, and DFT finished it. No distortion of lower symmetry was looked for, except any that an order of spins or orbitals brings, so the crystal may be unstable against one.", "The values with spin–orbit coupling rest on a further run, with no atom moved. All the others leave it out.", "The hull is built from a list of measured and predicted phases of these elements, in the same method. Most of those were relaxed by a learned potential and then loosely by DFT, which in a few left the potential's cell as it was.", "The formation energy is relative to bcc K, hcp Zn and rhombohedral Sb.", "Without spin–orbit coupling, a narrow gap in r²SCAN+rVV10 of a compound of Sb, Te, Hg or Tl can be too wide as well as too narrow.", "With spin–orbit coupling a gap in r²SCAN+rVV10 is usually too narrow, so it needn't be nearer the real one than the gap without."], "structure": {"cell": {"a": 4.507, "c": 10.372}, "sites": [["K", "2a", 0, 0, 0], ["Zn", "2c", "1/3", "2/3", 0.25], ["Sb", "2d", "1/3", "2/3", 0.75]], "relaxed_in": "r²SCAN+rVV10", "before_relaxation": {"source": "a measured one from the Crystallography Open Database", "space_group": "P6_3/mmc", "cell": {"a": 4.54, "c": 10.5}, "sites": [["K", "2a", 0, 0, 0], ["Zn", "2c", "1/3", "2/3", 0.25], ["Sb", "2d", "1/3", "2/3", 0.75]]}}, "values": {"formation_energy_eV_per_atom": -0.499, "energy_above_hull_meV_per_atom": 0, "cohesive_energy_eV_per_atom": 2.3, "band_gap_eV": 1.08, "gap_is_direct": true, "least_direct_gap_eV": 1.08, "density_g_per_cm3": 4.12, "volume_Å3_per_atom": 30.41, "magnetic_order": "none", "formation_energy_with_spin_orbit_eV_per_atom": -0.499, "band_gap_with_spin_orbit_eV": 0.89, "least_direct_gap_with_spin_orbit_eV": 0.89, "dimensions_of_bonding": 3, "is_polar": false, "nearest_neighbours_Å": {"Zn–Sb": 2.6, "K–Sb": 3.67}, "neighbours": {"K": "6 Sb at 3.67 Å, 6 Zn at 3.67 Å and 6 K at 4.51 Å", "Zn": "3 Sb at 2.60 Å and 6 K at 3.67 Å", "Sb": "3 Zn at 2.60 Å and 6 K at 3.67 Å"}, "lowest_mixture_of_other_formulas": [{"formula": "K6ZnSb5", "space_group": "Pmmn", "share_of_atoms": 0.532, "formation_energy_eV_per_atom": -0.555, "structure_is_by_analogy": true}, {"formula": "K2Zn5Sb4", "space_group": "Cmcm", "share_of_atoms": 0.307, "formation_energy_eV_per_atom": -0.288, "structure_is_by_analogy": true}, {"formula": "KZn13", "space_group": "Fm-3c", "share_of_atoms": 0.161, "formation_energy_eV_per_atom": -0.1, "structure_is_from": "the Materials Project"}], "energy_above_that_mixture_meV_per_atom": -99}, "measured": ["Measured at an unlisted temperature: a = 4.540 Å and c = 10.500 Å (Zeitschrift für Naturforschung B 33, 370, 1978; COD 7221375). The relaxed volume is 2.6% smaller.", "Measured: volume 31.24 Å³/atom (diffraction)."], "notes_on_the_results": {"notes": ["Another structure of this formula, one from the Materials Project in space group P-6m2, lies 13 meV per atom above the crystal.", "The relaxed crystal is itself among the listed phases, one from the Materials Project, and the Materials Project or the COD lists a sample in its space group.", "No moments survive from a start with parallel spins.", "The band gap is direct, at Γ."]}, "run_times": {"relaxation_and_ground_state": ["r²SCAN+rVV10 single point, 3 runs (6 atoms): from 3 s (50 k-points) to 14 s (75 k-points, spin-polarised) on 4 vCPUs (AMD EPYC), summing to 25 s.", "r²SCAN+rVV10 relaxation (6 atoms, 75 k-points, 5 steps): 21 s on 4 vCPUs (AMD EPYC).", "r²SCAN+rVV10 single point with band energies, 2 runs (6 atoms, 75 k-points): 6 s (bands at 7 k-points) and 11 s (bands at 45 k-points) on 4 vCPUs (AMD EPYC).", "r²SCAN+rVV10+SOC single point with band energies (6 atoms, 50 k-points, bands at 7 k-points): 42 s on 4 vCPUs (Intel Xeon 6975P-C).", "r²SCAN+rVV10+SOC single point with band energies (6 atoms, 50 k-points, with a search for the band edges): 51 s on 16 vCPUs (AMD EPYC).", "Together these used 21 vCPU-minutes."]}}